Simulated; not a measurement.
{"formula": "Ge2SeS", "space_group": "P2_1/m", "property": "shifts of the vibrations at Γ with pressure", "method": {"name": "harmonic modes at Γ, from force constants by displacements in r²SCAN+rVV10, in cells with 2% less and more volume, with the shape and atoms relaxed", "program": "The DFT code, with our own scripts for the modes and their slopes", "known_error": "In our tests on 14 insulators without moments, half of 62 measured slopes, all under 10 cm⁻¹ per GPa, were met within 0.4, and nine in ten within 1.1."}, "notes": ["A Grüneisen parameter is −d ln ν/d ln V, and a slope is that times the frequency over the bulk modulus, both at zero pressure and 0 K.", "Under 50 cm⁻¹ neither a Grüneisen parameter nor a slope counts as a value, since a small error in the forces can change them much.", "In our tests, two codes' Grüneisen parameters differed by up to 0.15 for lines above 170 cm⁻¹, and mostly by up to 0.4 for those from 90 to 150, and none under 90 was compared. For a line near 90 cm⁻¹ that pressure softens fast, they were −5.9 and −4.4.", "Polar modes are taken at their transverse frequencies.", "The cell's angles change too, so the axes' changes needn't add up to the volume's.", "The remaining notes are on the crystal's structure and ground state.", "The gap in r²SCAN+rVV10 is typically 20 to 30% too narrow, by our tests."], "values": {"highest_mode_slope_cm-1_per_GPa": 0.9, "highest_mode_gruneisen_parameter": 0.08, "least_gruneisen_parameter_of_modes_from_50_cm-1": -0.3, "modes": [{"frequency_cm-1": 39, "symmetry": "Ag", "allowed_in": "Raman", "gruneisen_parameter": null, "slope_cm-1_per_GPa": null, "kinetic_energy_and_motion": "Ge 57%, Se 33%"}, {"frequency_cm-1": 43, "symmetry": "Bg", "allowed_in": "Raman", "gruneisen_parameter": null, "slope_cm-1_per_GPa": null, "kinetic_energy_and_motion": "Ge 57%, Se 34%"}, {"frequency_cm-1": 60, "symmetry": "Ag", "allowed_in": "Raman", "gruneisen_parameter": 3.9, "slope_cm-1_per_GPa": 9.0, "kinetic_energy_and_motion": "Ge 59%, Se 32%"}, {"frequency_cm-1": 85, "symmetry": "Au", "allowed_in": "infrared", "gruneisen_parameter": -0.2, "slope_cm-1_per_GPa": -0.7, "kinetic_energy_and_motion": "Ge 78%, Se 15%"}, {"frequency_cm-1": 89, "symmetry": "Bg", "allowed_in": "Raman", "gruneisen_parameter": 0.0, "slope_cm-1_per_GPa": 0.0, "kinetic_energy_and_motion": "Ge 83%"}, {"frequency_cm-1": 95, "symmetry": "Bu", "allowed_in": "infrared", "gruneisen_parameter": 0.7, "slope_cm-1_per_GPa": 2.4, "kinetic_energy_and_motion": "Ge 62%, Se 27%"}, {"frequency_cm-1": 97, "symmetry": "Ag", "allowed_in": "Raman", "gruneisen_parameter": 0.2, "slope_cm-1_per_GPa": 0.8, "kinetic_energy_and_motion": "Ge 72%, Se 18%"}, {"frequency_cm-1": 103, "symmetry": "Bu", "allowed_in": "infrared", "gruneisen_parameter": -0.3, "slope_cm-1_per_GPa": -1.2, "kinetic_energy_and_motion": "Ge 67%, Se 18%"}, {"frequency_cm-1": 123, "symmetry": "Ag", "allowed_in": "Raman", "gruneisen_parameter": 0.5, "slope_cm-1_per_GPa": 2.1, "kinetic_energy_and_motion": "Ge 67%, S 17%, Se 16%"}, {"frequency_cm-1": 175, "symmetry": "Au", "allowed_in": "infrared", "gruneisen_parameter": -0.05, "slope_cm-1_per_GPa": -0.3, "kinetic_energy_and_motion": "Se 52%, Ge 48%; stretches Ge–Se"}, {"frequency_cm-1": 178, "symmetry": "Bg", "allowed_in": "Raman", "gruneisen_parameter": 0.07, "slope_cm-1_per_GPa": 0.5, "kinetic_energy_and_motion": "Se 53%, Ge 46%; stretches Ge–Se"}, {"frequency_cm-1": 183, "symmetry": "Bu", "allowed_in": "infrared", "gruneisen_parameter": 0.0, "slope_cm-1_per_GPa": 0.0, "kinetic_energy_and_motion": "Ge 56%, Se 43%; stretches Ge–Se"}, {"frequency_cm-1": 191, "symmetry": "Ag", "allowed_in": "Raman", "gruneisen_parameter": 0.52, "slope_cm-1_per_GPa": 3.8, "kinetic_energy_and_motion": "Se 49%, Ge 44%; stretches Ge–Se"}, {"frequency_cm-1": 212, "symmetry": "Bu", "allowed_in": "infrared", "gruneisen_parameter": -0.25, "slope_cm-1_per_GPa": -2.0, "kinetic_energy_and_motion": "Ge 52%, Se 48%; stretches Ge–Se"}, {"frequency_cm-1": 218, "symmetry": "Au", "allowed_in": "infrared", "gruneisen_parameter": 0.21, "slope_cm-1_per_GPa": 1.8, "kinetic_energy_and_motion": "S 80%, Ge 18%; stretches Ge–S"}, {"frequency_cm-1": 218, "symmetry": "Ag", "allowed_in": "Raman", "gruneisen_parameter": -0.15, "slope_cm-1_per_GPa": -1.2, "kinetic_energy_and_motion": "Ge 50%, Se 47%; stretches Ge–Se"}, {"frequency_cm-1": 225, "symmetry": "Bg", "allowed_in": "Raman", "gruneisen_parameter": 0.43, "slope_cm-1_per_GPa": 3.7, "kinetic_energy_and_motion": "S 84%; stretches Ge–S"}, {"frequency_cm-1": 248, "symmetry": "Bu", "allowed_in": "infrared", "gruneisen_parameter": -0.17, "slope_cm-1_per_GPa": -1.6, "kinetic_energy_and_motion": "S 72%, Ge 26%; stretches Ge–S"}, {"frequency_cm-1": 271, "symmetry": "Ag", "allowed_in": "Raman", "gruneisen_parameter": 0.24, "slope_cm-1_per_GPa": 2.4, "kinetic_energy_and_motion": "S 71%, Ge 26%; stretches Ge–S"}, {"frequency_cm-1": 282, "symmetry": "Bu", "allowed_in": "infrared", "gruneisen_parameter": -0.12, "slope_cm-1_per_GPa": -1.3, "kinetic_energy_and_motion": "S 75%, Ge 24%; stretches Ge–S"}, {"frequency_cm-1": 313, "symmetry": "Ag", "allowed_in": "Raman", "gruneisen_parameter": 0.08, "slope_cm-1_per_GPa": 0.9, "kinetic_energy_and_motion": "S 74%, Ge 24%; stretches Ge–S"}], "bulk_modulus_GPa": 26, "percent_change_of_axes_for_1_percent_of_volume": {"a": 0.56, "b": 0.0, "c": 0.44}}, "structure": {"cell": {"a": 4.499, "b": 3.708, "c": 10.725, "beta": 90.54}, "sites": [["Ge", "2e", 0.1103, 0.25, 0.3669], ["Ge", "2e", 0.3631, 0.25, 0.8847], ["Se", "2e", 0.5082, 0.25, 0.6536], ["S", "2e", 0.9856, 0.25, 0.1462]], "relaxed_in": "r²SCAN+rVV10", "starting_structure": "an ordered model of a disordered alloy, made by putting other elements into a structure from the Materials Project or the Crystallography Open Database and relaxing it with the learned potential PET-OMat"}, "ground_state": {"method": "r²SCAN+rVV10", "program": "dft", "energy_above_hull_meV_per_atom": 30, "magnetic_order": "none"}, "notes_on_the_results": {"notes": ["A separate calculation of its harmonic spectrum, by frozen waves, found no imaginary mode at its own wavevectors."]}, "run_times": {"this_property": ["r²SCAN+rVV10 relaxation in a fixed cell, 7 runs (8 atoms, 200 k-points): from 7 s (1 step) to 19 s (7 steps) on 16 vCPUs (AMD EPYC), summing to 95 s.", "r²SCAN+rVV10 finite-difference Γ-point phonons with their ground state, 4 runs (8 atoms): from 55 s (120 k-points) to 3.0 min (480 k-points) on 16 vCPUs (AMD EPYC), summing to 9.0 min.", "Together these used 2.8 vCPU-hours."]}}